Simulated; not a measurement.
{"material": "amorphous La₂Sr₂O₅ on GaN", "family": "amorphous insulators on GaN and silicon carbide", "design": {"channel": "GaN", "host": "Sr", "guest": "La", "share": 0.5, "nitrogen": 0}, "what": "band alignment of amorphous La₂Sr₂O₅ on GaN(0001)", "method": "The line-up is the mean of 10 stacks in r²SCAN, and the insulator's edges are the median of 6 vibrating cells in dielectric-dependent PBE0. All were quenched with the learned potential PET-MAD. The channel's edges are HSE06's, with spin–orbit coupling. The code is our DFT code, but for the channel's lattice and spin–orbit shift and the permittivity, which are VASP's. The interfaces are abrupt, with no interlayer. A stack has a gap if r²SCAN gives it over 0.3 eV at its one k-point. The others are averaged in, and the barriers are unsound if they are the majority. The optical permittivity is from r²SCAN in VASP.", "check_against_measurements": {"summary": "Barriers for holes were compared with 18 photoemission values from three groups, mostly of simple oxides on GaN. A change of insulator within one group's values was 0.63 eV off, against 1.03 eV for predicting no change, but among the metal oxides alone it was hardly better than predicting no change. Barriers for electrons failed the same check (1.6 eV off, no better than no change), and oxynitrides, the interface's own dipole and the other properties are unchecked.", "properties": {"barrier for holes": {"bar": "missed, with an error in a change of 0.63 eV, where 0.5 was allowed and predicting no change gives 1.03", "least_change_taken_as_resolved": "0.65 eV"}}, "failed": {"barrier for electrons": "an error in a change of 1.63 eV, against a bar of 0.50 and 1.60 for predicting no change"}}, "known_limit": "Against 12 measured cases on GaN and SiC, ten of this method's conduction edges were within about 0.8 eV, as often high as low. MgO's was about 3 eV too low, and that of an oxide of Al and Ti 1.5 eV too high. So a change in the barrier for electrons between insulators was no better than predicting none.", "caveats": ["By our own rule, a cell is partly crystallised if its cations' strongest Bragg peak is over half a perfect crystal's. Glassy ones have 0.15 to 0.4 of it, and some lie between.", "The hybrid's gaps of these glasses can miss those of real films by about 2 eV either way. Silica's is 9.9 eV against a measured 8.9 (Afanas'ev and Stesmans, 2000), and MgO's barriers on GaN are 2.3 eV for holes and 0.1 for electrons, against a measured 1.2 and 2.8 (Supardan and colleagues, 2019)."], "against_photoemission": "This very pair wasn't compared. In the check's La₂O₃ on GaN, the barrier for holes is 0.97 eV below one group's measured value. This design may miss by another amount.", "percent_of_stacks_with_a_gap": 100.0, "channel_gap_ev": 3.154, "values": {"electron_barrier_ev": 1.431, "hole_barrier_ev": -0.043, "insulator_gap_ev": 4.542, "density_g_cm3": 4.973, "optical_permittivity": 3.597}, "standard_errors_of_sampling": {"electron_barrier_ev": 0.117, "hole_barrier_ev": 0.063, "insulator_gap_ev": 0.088, "density_g_cm3": 0.043, "optical_permittivity": 0.026}, "partly_crystallised_but_counted_with_the_rest": {"stacks": "0 of 10", "cells_of_the_glass": "1 of 6"}, "definitions": "The barrier for holes is the channel's valence edge less the insulator's, and that for electrons is the insulator's conduction edge less the channel's. By our own rule, the glass's valence edge passes over one filled level for every 20 anions, which in oxides usually puts it 0.2 to 0.7 eV under the highest, and with nitrogen can put it further. Its conduction edge passes over up to as many empty levels that are spread over fewer than ten atoms.", "run_times": ["r²SCAN and HSE06 on the channel's crystal in our DFT code (4 atoms): 11 s on 16 vCPUs (Intel Xeon).", "melt, quench and vibrations of the glass with PET-MAD, 6 runs (99 atoms): 923 to 1,396 s each on 4 vCPUs (AMD EPYC, Intel Xeon).", "r²SCAN relaxation of the glass in our DFT code, 6 runs (99 atoms): 155 to 805 s each on 16 vCPUs (AMD EPYC, Intel Xeon).", "levels of the glass in our DFT code, once with HSE06 and twice with dielectric-dependent PBE0, 6 runs (99 atoms): 366 to 593 s each on 16 vCPUs (AMD EPYC).", "melt and quench of the insulator on the channel with PET-MAD, 10 runs (276 atoms): 1,069 to 6,337 s each on 16 vCPUs (AMD EPYC).", "r²SCAN relaxation of the stack in our DFT code, 10 runs (366 atoms): 748 to 1,651 s each on 16 vCPUs (Intel Xeon)."]}